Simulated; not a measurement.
{"formula": "Fe3P", "space_group": "I-4", "property": "formation and cohesive energy", "units": {"formation energy": "eV per atom", "cohesive energy": "eV per atom"}, "notes": ["These energies are for 0 K, without zero-point motion, and without spin–orbit coupling unless their method names it.", "The starting structure is a calculated one from the Materials Project, with 16 atoms in the primitive cell.", "Each ground state has the lowest of a few collinear magnetic orders, which needn't be the real crystal's.", "A method without structure_from relaxed the crystal itself. Its time sums all of its runs on this crystal, with any search of magnetic orders. A method with structure_from starts from that ground state, whose runs its time leaves out, and so does one with relaxed_again_from, which then relaxes the crystal by its own method. Runs on elements and free atoms, which many crystals share, are mostly left out too. Machines differ, so like runs' times can differ severalfold. K-points are counted before symmetry."], "calculated": {"the local density approximation": [{"method": "LDA", "program": "our DFT code", "notes": ["Its PAW files were made for PBE, and in tests two programs' LDA formation energies typically differed by 0.01 eV per atom, and by 0.02 in oxides."], "values": {"formation energy": -0.366}, "magnetic_order": "ferromagnetic", "vCPU_hours": 16, "longest_run": "Our DFT code, LDA single point (32 atoms, 96 k-points, spin-polarised, light settings): 9.4 min on 16 vCPUs (Intel Xeon)", "notes_on_the_results": {"notes": ["Its formation energy is from hcp Fe (space group P6_3/mmc; LDA puts this form 160 meV per atom lower than bcc Fe) and black P (space group Cmce; measured enthalpies usually start from red P or else from white P, which lies higher)."]}}], "GGAs": [{"method": "AM05", "program": "VASP 6.6.1", "values": {"formation energy": -0.43}, "magnetic_order": "ferromagnetic", "notes_on_the_results": {"notes": ["Its formation energy is from hcp Fe (space group P6_3/mmc, antiferromagnetic in AM05, unlike the real metal; AM05 puts this form 46 meV per atom lower than bcc Fe) and black P (space group Cmce; measured enthalpies usually start from red P or else from white P, which lies higher)."]}}, {"method": "BLYP", "program": "our DFT code", "values": {"formation energy": -0.211}, "magnetic_order": "ferromagnetic", "vCPU_hours": 3.6, "longest_run": "Our DFT code, BLYP single point, with its SCF unconverged (16 atoms, 160 k-points, spin-polarised, light settings): 5.5 min on 4 vCPUs (AMD EPYC)"}, {"method": "PBE", "program": "our DFT code", "values": {"formation energy": -0.364}, "magnetic_order": "ferromagnetic", "vCPU_hours": 32, "longest_run": "Our DFT code, PBE relaxation (32 atoms, 108 k-points, spin-polarised, 10 steps): 51 min on 32 vCPUs (AMD EPYC)"}, {"method": "PBEsol", "program": "our DFT code", "values": {"formation energy": -0.412}, "magnetic_order": "ferromagnetic", "vCPU_hours": 14, "longest_run": "Our DFT code, PBEsol relaxation (32 atoms, 108 k-points, spin-polarised, 11 steps): 16 min on 16 vCPUs (Intel Xeon)", "notes_on_the_results": {"notes": ["Its formation energy is from hcp Fe (space group P6_3/mmc, antiferromagnetic in PBEsol, unlike the real metal; PBEsol puts this form 37 meV per atom lower than bcc Fe) and black P (space group Cmce; measured enthalpies usually start from red P or else from white P, which lies higher)."]}}, {"method": "revPBE", "program": "our DFT code", "values": {"formation energy": -0.332}, "magnetic_order": "ferromagnetic", "vCPU_hours": 4.0, "longest_run": "Our DFT code, revPBE relaxation (32 atoms, 108 k-points, spin-polarised, 7 steps): 3.2 min on 16 vCPUs (Intel Xeon)"}, {"method": "RPBE", "program": "our DFT code", "values": {"formation energy": -0.321}, "magnetic_order": "ferromagnetic", "vCPU_hours": 3.3, "longest_run": "Our DFT code, RPBE single point (16 atoms, 160 k-points, spin-polarised, light settings): 3.0 min on 16 vCPUs (Intel Xeon)"}], "GGAs with dispersion forces": [{"method": "BEEF-vdW", "program": "VASP 6.6.1", "values": {"formation energy": -0.32}, "magnetic_order": "ferromagnetic"}, {"method": "optB88-vdW", "program": "VASP 6.6.1", "values": {"formation energy": -0.314}, "magnetic_order": "ferromagnetic"}, {"method": "PBE+D3", "program": "our DFT code", "values": {"formation energy": -0.431}, "magnetic_order": "ferromagnetic", "vCPU_hours": 10, "longest_run": "Our DFT code, PBE+D3 single point (32 atoms, 90 k-points, spin-polarised, light settings): 9.2 min on 16 vCPUs (Intel Xeon)"}, {"method": "rev-vdW-DF2", "program": "VASP 6.6.1", "values": {"formation energy": -0.364}, "magnetic_order": "ferromagnetic"}, {"method": "revPBE+D3", "program": "our DFT code", "values": {"formation energy": -0.464}, "magnetic_order": "ferromagnetic", "vCPU_hours": 8.8, "longest_run": "Our DFT code, revPBE+D3 single point (32 atoms, 90 k-points, spin-polarised, light settings): 5.9 min on 16 vCPUs (AMD EPYC)"}, {"method": "rVV10", "program": "VASP 6.6.1", "values": {"formation energy": -0.268}, "magnetic_order": "ferromagnetic"}, {"method": "vdW-DF-cx", "program": "VASP 6.6.1", "values": {"formation energy": -0.397}, "magnetic_order": "ferromagnetic"}, {"method": "vdW-DF2", "program": "VASP 6.6.1", "values": {"formation energy": -0.134}, "magnetic_order": "ferromagnetic"}, {"method": "vdW-DF3-opt2", "program": "VASP 6.6.1", "values": {"formation energy": -0.37}, "magnetic_order": "ferromagnetic"}], "meta-GGAs": [{"method": "LAK", "program": "VASP 6.6.1", "values": {"formation energy": -0.156}, "magnetic_order": "ferromagnetic"}, {"method": "MS2", "program": "VASP 6.6.1", "notes": ["In our tests on magnetic metals, MS2's runs in VASP on one structure settled in states up to 0.17 eV per atom apart."], "values": {"formation energy": -0.257}, "magnetic_order": "ferromagnetic"}, {"method": "OFR2", "program": "VASP 6.6.1", "notes": ["In our tests this functional took one or more elements, which it isn't run on, to energies that seem too low by over 0.1 eV per atom. A compound could do the same."], "values": {"formation energy": -0.295}, "magnetic_order": "ferromagnetic"}, {"method": "revTPSS", "program": "VASP 6.6.1", "notes": ["In our tests this functional took one or more elements, which it isn't run on, to energies that seem too low by over 0.1 eV per atom. A compound could do the same."], "values": {"formation energy": -0.375}, "magnetic_order": "ferromagnetic"}, {"method": "r²SCAN", "program": "our DFT code", "values": {"formation energy": -0.264, "cohesive energy": 4.61}, "magnetic_order": "ferromagnetic", "vCPU_hours": 2.5, "H100_GPU_hours": 0.0041, "longest_run": "Our DFT code, r²SCAN single point with band energies (16 atoms, 648 k-points, bands at 193 k-points, spin-polarised): 7.0 min on 4 vCPUs (Intel Xeon Platinum 8488C)"}, {"method": "r²SCAN", "program": "VASP 6.6.1", "values": {"formation energy": -0.262, "cohesive energy": 4.61}, "magnetic_order": "ferromagnetic"}, {"method": "r²SCAN+D3", "program": "our DFT code", "values": {"formation energy": -0.298}, "magnetic_order": "ferromagnetic", "vCPU_hours": 4.7, "longest_run": "Our DFT code, r²SCAN+D3 relaxation (32 atoms, 108 k-points, spin-polarised, 10 steps): 2.6 min on 16 vCPUs (Intel Xeon)"}, {"method": "r²SCAN+D4", "program": "our DFT code", "values": {"formation energy": -0.286}, "magnetic_order": "ferromagnetic", "vCPU_hours": 4.3, "longest_run": "Our DFT code, r²SCAN+D4 relaxation (32 atoms, 108 k-points, spin-polarised, 10 steps): 2.4 min on 16 vCPUs (Intel Xeon)"}, {"method": "r²SCAN+rVV10", "program": "our DFT code", "values": {"formation energy": -0.28, "cohesive energy": 4.86}, "magnetic_order": "ferromagnetic", "vCPU_hours": 5.4, "longest_run": "Our DFT code, r²SCAN+rVV10 relaxation (32 atoms, 108 k-points, spin-polarised, 10 steps): 4.0 min on 16 vCPUs (Intel Xeon)"}], "hybrid functionals": [{"method": "B3LYP", "program": "our DFT code", "values": {"formation energy": -0.148}, "magnetic_order": "antiferromagnetic, undecided", "vCPU_hours": 215, "H100_GPU_hours": 0.0041, "longest_run": "Our DFT code, B3LYP relaxation (32 atoms, 48 k-points, spin-polarised, 8 steps): 3.1 h on 32 vCPUs (AMD EPYC)"}, {"method": "HSE06", "program": "our DFT code", "values": {"formation energy": -0.256}, "magnetic_order": "ferromagnetic", "vCPU_hours": 159, "H100_GPU_hours": 0.0041, "longest_run": "Our DFT code, HSE06 relaxation (16 atoms, 96 k-points, spin-polarised, 14 steps): 2.2 h on 32 vCPUs (AMD EPYC)"}, {"method": "HSE06+D3", "program": "our DFT code", "values": {"formation energy": -0.287}, "magnetic_order": "ferromagnetic, undecided", "vCPU_hours": 69, "longest_run": "Our DFT code, HSE06+D3 relaxation (32 atoms, 48 k-points, spin-polarised, 6 steps): 64 min on 32 vCPUs (AMD EPYC)"}, {"method": "HSEsol", "program": "our DFT code", "values": {"formation energy": -0.255}, "magnetic_order": "ferromagnetic, undecided", "vCPU_hours": 82, "H100_GPU_hours": 0.0041, "longest_run": "Our DFT code, HSEsol relaxation (32 atoms, 48 k-points, spin-polarised, 5 steps): 91 min on 32 vCPUs (Intel Xeon)"}, {"method": "PBE0", "program": "our DFT code", "values": {"formation energy": -0.258}, "magnetic_order": "ferromagnetic", "vCPU_hours": 309, "H100_GPU_hours": 0.0041, "longest_run": "Our DFT code, PBE0 single point (32 atoms, 48 k-points, spin-polarised): 1.8 h on 32 vCPUs (Intel Xeon)"}, {"method": "r²SCAN0", "program": "our DFT code", "values": {"formation energy": -0.269}, "magnetic_order": "ferromagnetic", "vCPU_hours": 258, "H100_GPU_hours": 0.0041, "longest_run": "Our DFT code, r²SCAN0 relaxation (32 atoms, 48 k-points, spin-polarised, 8 steps): 3.6 h on 32 vCPUs (AMD EPYC)"}, {"method": "r²SCANh", "program": "our DFT code", "values": {"formation energy": -0.205}, "magnetic_order": "ferromagnetic, undecided", "vCPU_hours": 63, "H100_GPU_hours": 0.0041, "longest_run": "Our DFT code, r²SCANh relaxation (32 atoms, 48 k-points, spin-polarised, 6 steps): 48 min on 32 vCPUs (AMD EPYC)"}]}, "without_a_value": [{"methods": ["SCAN in VASP"], "why": "Our set-up doesn't run it."}, {"methods": ["optB86b-vdW in VASP"], "why": "It ran, and gave no value of this that we count. Its report says: Elemental Fe couldn't be calculated in optB86b-vdW, so there is no formation energy."}, {"methods": ["PBE+U in our DFT code"], "why": "It ran, and gave no value of this that we count."}], "notes_on_the_results": {"notes_on_several_methods": [{"methods": ["BLYP", "PBE", "revPBE", "RPBE", "BEEF-vdW", "optB88-vdW", "PBE+D3", "rev-vdW-DF2", "revPBE+D3", "rVV10", "vdW-DF-cx", "vdW-DF2", "vdW-DF3-opt2", "LAK", "MS2", "OFR2", "revTPSS", "r²SCAN", "r²SCAN+D3", "r²SCAN+D4", "r²SCAN+rVV10", "B3LYP", "HSE06", "HSE06+D3", "HSEsol", "PBE0", "r²SCAN0", "r²SCANh"], "note": "Its formation energy is from ferromagnetic bcc Fe (space group Im-3m) and black P (space group Cmce; measured enthalpies usually start from red P or else from white P, which lies higher)."}]}}